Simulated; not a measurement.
{"formula": "Ti2RuGa2", "space_group": "P4/mbm", "property": "optical response and colour of a metal", "method": {"name": "r²SCAN", "program": "dft", "known_error": "In our tests on 21 metals, its reflectance near 633 nm missed the measured one by 4 percentage points in the median, but by 19 to 28 in copper, TiN and AuAl₂, and in an earlier test by 38 in VN."}, "notes": ["The spectrum is that of independent particles, without local fields or spin–orbit coupling. The free electrons' damping isn't calculated, but taken as 0.1 eV. The transitions between bands are smeared by 0.1 eV, and their lifetimes, which would smooth peaks and dips, are left out.", "A reflectance is a flat surface's at normal incidence, and the colour is that of its mirror reflection in daylight. They and ε are means over polarisations. The film is free-standing and has that mean ε, and the sunlight is AM1.5G. The sphere is far smaller than the wavelength, and a value for a range is a mean over photon energy. The dip is the lowest clear local minimum from 390 to 750 nm, and its place is only rough."], "caution": "Some of these results are doubtful; see the notes after them.", "structure": {"cell": {"a": 6.583, "c": 3.475}, "sites": [["Ti", "4g", 0.1704, 0.6704, 0], ["Ru", "2b", 0, 0, 0.5], ["Ga", "4h", 0.3675, 0.8675, 0.5]], "relaxed_in": "r²SCAN", "starting_structure": "a calculated one from the Alexandria database"}, "values": {"unscreened_plasma_energy_of_free_electrons_eV": null, "polarisation_of_plasmon_and_onset": "none, as they are those of the mean ε", "lowest_plasmon_eV": null, "interband_onset_eV": null, "reflectance_percent": {"450 nm": 57, "550 nm": 57, "633 nm": 55, "650 nm": 56}, "permittivity_at_633_nm": {"ε1": 7.8, "ε2": 29}, "dip_in_reflectance": {"wavelength_nm": 480, "reflectance_percent": 55}, "interband_ε2": {"0.5 eV": 42, "0.75 eV": 46, "1 eV": 44, "1.25 eV": 32, "1.5 eV": 30, "2 eV": 29, "3 eV": 17, "5 eV": 5.6}, "colour_CIELAB": {"L*": 80, "a*": 0, "b*": -1, "C*": 1}, "sunlight_absorbed_by_an_opaque_piece_percent": 42, "daylight_through_a_10_nm_film_percent": 15, "width_of_hyperbolic_range_eV": 0.0, "absorption_of_a_small_sphere_in_water_um2_per_um3": {"400 to 700 nm": 11, "700 to 1350 nm": 3.4}, "mean_interband_ε2_from_800_to_2500_nm": 38}, "ground_state": {"method": "r²SCAN", "program": "dft", "energy_above_hull_meV_per_atom": 89, "magnetic_order": "none"}, "notes_on_the_results": {"notes": ["In this method it is a semimetal, whose few free carriers depend on how the Fermi level is smeared. Their plasma energy comes out about 1.3 eV (1.1 across c and 1.5 along c), which is too rough to count as a value, and the plasmon gets none either.", "The mean ε₂ of the transitions between bands is already over 1 at 0.3 eV, the lowest energy that is looked at, so no onset is given.", "At 633 nm, by axis, ε is 11 + 35i across c and 1.6 + 15i along c. Depending on the polarisation, it reflects 59% across c and 47% along c, a contrast of 12 points.", "The absorption of a small sphere of it in water has no strong, clear peak between 0.5 and 5 eV, but rises to 86 μm² per μm³ by 5 eV. The sphere's plasmon needs ε₁ near −3.5 and a small ε₂.", "From 5.67 eV to 7.38 eV, ε₁ is negative for one polarisation and positive for another, and that is the widest of several such stretches. But to count as hyperbolic it has to be larger in size than ε₂ in both, and no such range is 0.05 eV wide. Within that stretch it comes nearest at 6.28 eV, where ε is 1.8 + 6.9i across c and −2.3 + 8.7i along c."]}, "run_times": {"this_property": ["r²SCAN single point with independent-particle optics (10 atoms, 400 k-points, 200-point k-mesh for the optics, 144 bands, k·p interpolation between the k-points): 98 s on 4 vCPUs (AMD EPYC)."]}}